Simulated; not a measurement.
{"formula": "SrCa(CO3)2", "space_group": "Pmc2_1", "property": "spontaneous polarisation and its reversal", "method": {"name": "r²SCAN, by the Berry phase along a path from a relaxed non-polar structure, at 0 K", "program": "The DFT code, with our own scripts for that structure, the path, the branch and the barrier", "known_error": "In our tests on 22 ferroelectric phases, the polarisation at 0 K was typically 28% from the one measured at finite temperature and usually too high, by half or more in all five with barriers under 5 meV per atom. At worst it was 6.6 times the measured one in SrBi₂Ta₂O₉ and 3.5 times in Sn₂P₂S₆, or 1.9 and 2.3 times other published values, which we took up only after seeing those misses. No measurement tests the barrier or the field."}, "notes": ["The polarisation by this route is the change from the reference, a non-polar structure halfway to the reversed crystal, on the one branch that the Berry phase follows over 7 points of a path from there to the crystal, which are interpolated and not relaxed. It is the charge that this route carries, and one that moves other atoms, or turns whole molecules, can give another size or the opposite sign.", "The reference was relaxed with its symmetry held, and is given with its own axes, origin and order of sites.", "The reference is the top of the path. Another route could be easier.", "The ideal field comes from the path's steepest slope of the energy against the polarisation, with the whole crystal turning over at once. Real crystals switch at far lower fields, by moving the walls between domains, if they don't break down first.", "The remaining notes are on the crystal's structure and ground state.", "The gap in r²SCAN is typically 20 to 30% too narrow, by our tests."], "caution": "Some of these results are doubtful; see the notes after them.", "values": {"spontaneous_polarisation_μC_per_cm2": null, "switching_barrier_upper_bound_meV_per_atom": 85.3, "polar_well_depth_upper_bound_meV_per_atom": 85.3, "ideal_switching_field_upper_bound_MV_per_cm": 75.9, "polarisation_by_this_route_μC_per_cm2": 21.7, "its_components_along_the_axes_μC_per_cm2": {"c": -21.7}, "quanta_between_branches_μC_per_cm2": {"c": 47.8}, "shifts_along_the_polarisation_Å": {"Sr": 0.58, "Ca": 0.26, "C1": -0.03, "C2": 0.05, "O1": -0.67, "O2": -0.1, "O3": 0.28, "O4": 0.1}, "reference_band_gap_eV": 4.62, "reference_energy_above_the_crystal_meV_per_atom": 85.3, "reference_structure": {"space_group": "P222_1", "cell": {"a": 5.384, "b": 6.735, "c": 7.4}, "sites": [["Sr", "2c", 0, 0.3811, 0.25], ["Ca", "2a", 0.5144, 0, 0], ["C", "2b", 0.5054, 0.5, 0], ["C", "2c", 0, 0.9233, 0.25], ["O", "2b", 0.2684, 0.5, 0], ["O", "2c", 0, 0.7406, 0.25], ["O", "4e", 0.2071, 0.0268, 0.2353], ["O", "4e", 0.3746, 0.3392, 0.4627]]}}, "structure": {"cell": {"a": 5.246, "b": 6.392, "c": 7.344}, "sites": [["Sr", "2a", 0, 0.1115, 0], ["Ca", "2b", 0.5, 0.4824, 0.2946], ["C", "2a", 0, 0.414, 0.5834], ["C", "2b", 0.5, 0.0384, 0.3222], ["O", "2a", 0, 0.2437, 0.6702], ["O", "2b", 0.5, 0.1503, 0.881], ["O", "4c", 0.211, 0.4922, 0.0409], ["O", "4c", 0.2884, 0.1373, 0.2967]], "relaxed_in": "r²SCAN", "starting_structure": "a calculated one from the Materials Project"}, "ground_state": {"method": "r²SCAN", "program": "dft", "energy_above_hull_meV_per_atom": 3, "magnetic_order": "none"}, "notes_on_the_results": {"notes": ["The polarisation is given as this route's and not as the crystal's, since the route carries so little charge for its barrier that a field is unlikely to drive it.", "The shifts of the crystal's sites run from the reference to the crystal, and are measured from the mean of the O atoms. The largest shift in any direction is 0.92 Å, of O.", "The path has a gap at every point that was calculated.", "Of three possible references that were found, DFT was given only the one that a learned potential, PET-OMat, chose after relaxing each itself. No value here is the potential's."]}, "run_times": {"this_property": ["The learned potential PET-OMat, screening of polarisation-switching paths (20 atoms, 3 paths): 18 s on 4 vCPUs (Intel Xeon).", "r²SCAN relaxation (20 atoms, 54 k-points, 11 steps): 82 s on 16 vCPUs (Intel Xeon).", "r²SCAN single point (20 atoms, 160 k-points): 32 s on 4 vCPUs (Intel Xeon).", "r²SCAN single point with band energies (20 atoms, 54 k-points, bands at 72 k-points): 28 s on 16 vCPUs (Intel Xeon).", "r²SCAN single point with band energies (20 atoms, 54 k-points, bands at 18 k-points): 30 s on 4 vCPUs (Intel Xeon).", "r²SCAN single point with Berry-phase polarisation, 7 runs (20 atoms, 80 k-points): 32 to 73 s each on 4 vCPUs (Intel Xeon), summing to 6.6 min.", "Together these used 61 vCPU-minutes."]}}